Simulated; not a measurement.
{"material": "amorphous Mg₂₉Zn₂₉Ga₂₃Hf₁₉ oxide", "nominal_atomic_percent": {"Ga": 9.98, "Hf": 8.24, "Mg": 12.58, "O": 56.62, "Zn": 12.58}, "how_its_cells_were_made": "The learned potential PET-MAD-S 1.6 cooled 6 melts of about 100 atoms (starting temperature 2900 to 4300 K) at 63 to 230 K/ps, with its pressure corrected to DFT's, to 45% of their starting temperature, and then to 300 K in a few ps. VASP, in r²SCAN+rVV10 without spin, then relaxed each glass's atoms and volume at 0 K. Springs kept the hot anions from pairing. So fast a quench leaves more disorder than a real glass has, and the composition may really crystallise or unmix.", "cells": 6, "density": {"method": "The volume that VASP's r²SCAN+rVV10 gave after the learned potential's quench.", "known_error": "It was 4% from the measured density (root mean square) in 45 oxide glasses and dense films.", "g_per_cm3": 5.75}, "thermal_conductivity": {"method": "Calculated by the harmonic theory of Allen and Feldman, in r²SCAN+rVV10 without spin, by our plane-wave PAW DFT code. That relaxed each cell's atoms again at its volume, to 0.003 eV/Å, and found its force constants by perturbation theory, at 500 eV and Γ. They were interpolated to 4×4×4 wavevectors, with the long-ranged forces of the Born charges. A mode's diffusivity sums its couplings to the others by the heat flux, and we gave that sum's delta function a Gaussian's standard deviation of 1.1 meV, which is four spacings of the lower half of the modes. The modes have Bose–Einstein statistics, and the structure is frozen at every temperature. Anharmonicity, the long free paths of sound waves, any electrons' heat and a film's interfaces are left out.", "known_error": "It usually reads low, and it failed its check on films. For about 55 bulk oxide glasses at room temperature, it gave a median 0.8 of the measured value, and 0.65 to 1.1 for eight in ten. About a quarter of those were measured as diffusivities, which we multiplied by our own heat capacities. For 19 oxide and nitride films the median was 0.8 too, but that range was 0.5 to 1.6, and it predicted the changes between one laboratory's films no better than assuming none. In–Zn and In–Ga–Zn oxides read 0.45 to 0.75, and no oxide of Hf or Zr could be checked. Other temperatures are nearly unchecked, and the cold values can be much lower still, as Si₃N₄'s was at 100 K.", "numerical_tests": "In tests on three to fourteen oxide cells each, other k-points, a higher cutoff or HSE06 moved the value at 300 K by under 2%. Twice the atoms moved Al₂O₃'s by 2%, and SiO₂'s by −1 ± 8%. VASP's force constants, with our own sum, agreed within 3% in two cells.", "at_300_k_w_per_m_k": 0.807, "its_standard_error_over_the_cells": 0.02, "by_cell_at_300_k_w_per_m_k": {"1": 0.807, "2": 0.767, "3": 0.834, "4": 0.87, "5": 0.792, "6": 0.774}, "thermal_diffusivity_at_300_k_mm2_per_s": 0.309, "by_temperature_w_per_m_k": {"100 K": 0.411, "150 K": 0.566, "200 K": 0.676, "250 K": 0.753, "300 K": 0.807, "400 K": 0.873, "500 K": 0.909, "600 K": 0.931}}, "minimum_thermal_conductivity": {"method": "Cahill and Pohl's formula, for comparison, with the speeds of sound from Voigt's averages of VASP's r²SCAN+rVV10 elastic constants. For those a learned potential proposed how the ions follow a strain.", "known_error": "For about 75 oxides and nitrides, the value at 300 K was a median 1.0 times the measured one, and 0.7 to 1.6 for eight in ten. Such cells' Young's moduli average about a fifth under the measured ones, so the speeds are probably a tenth low.", "longitudinal_and_transverse_speeds_km_per_s": [5.21, 2.74], "at_300_k_w_per_m_k": 1.0, "at_high_temperature_w_per_m_k": 1.1}, "thermodynamics": {"method": "Our harmonic sums over the same r²SCAN+rVV10 modes of our DFT code, at constant volume.", "known_error": "They weren't checked against measurements. They leave out anharmonicity, expansion, the glass transition and the configurational entropy.", "heat_capacity_j_per_g_k": {"100 K": 0.188, "150 K": 0.284, "200 K": 0.358, "250 K": 0.414, "300 K": 0.454, "400 K": 0.504, "500 K": 0.533, "600 K": 0.55}, "vibrational_entropy_at_300_k_j_per_k_and_mole_of_atoms": 20.1, "zero_point_energy_mev_per_atom": 66.7}, "vibrations": {"method": "Our sums over the same harmonic r²SCAN+rVV10 modes and Allen–Feldman diffusivities of our DFT code, with the cells pooled. A participation ratio is 1 where all atoms share a mode's energy equally.", "known_error": "They weren't checked against measurements. In four cells of various glasses, VASP's wavenumbers agreed within about 5 cm⁻¹ (root mean square). So small a cell describes the lowest band poorly, and overstates a localised mode's participation ratio.", "columns": ["per cent of the modes", "their mean diffusivity in mm²/s", "per cent of the conductivity at 300 K", "their mean participation ratio at Γ", "per cent of the infrared intensity at Γ, by the Born charges of every cell"], "by_wavenumber_per_cm": {"0 to 50": [1.3, 0.963, 5.4, 0.12, 0.1], "50 to 100": [7.8, 0.442, 14.4, 0.23, 0.9], "100 to 150": [10.2, 0.365, 15.2, 0.28, 1.7], "150 to 200": [9.2, 0.347, 12.7, 0.36, 3.0], "200 to 250": [8.0, 0.325, 10.0, 0.4, 5.3], "250 to 300": [7.8, 0.3, 8.6, 0.39, 6.8], "300 to 350": [8.0, 0.267, 7.4, 0.36, 9.1], "350 to 400": [7.3, 0.24, 5.7, 0.34, 11.3], "400 to 450": [6.7, 0.241, 4.9, 0.31, 12.6], "450 to 500": [6.4, 0.236, 4.2, 0.28, 15.3], "500 to 550": [6.0, 0.22, 3.4, 0.25, 10.8], "550 to 600": [5.7, 0.212, 2.8, 0.24, 8.4], "600 to 650": [5.2, 0.204, 2.2, 0.21, 6.3], "650 to 700": [4.1, 0.207, 1.6, 0.17, 3.7], "700 to 750": [3.5, 0.172, 1.0, 0.14, 2.6], "750 to 800": [2.0, 0.1, 0.3, 0.07, 1.5], "800 to 850": [0.6, 0.04, 0.0, 0.04, 0.5], "850 to 900": [0.1, 0.006, 0.0, 0.02, 0.1]}}, "dielectric_response": {"method": "Perturbation theory in r²SCAN+rVV10 by our DFT code, on a shifted 2×2×2 mesh, with the ions' part from the harmonic modes at Γ. One soft mode can dominate that part in a cell, so these are medians over every cell.", "known_error": "These weren't themselves checked against measurements. In 356 oxide cells both constants were a median 2% above those of a method in VASP, whose static constant erred by about 25% against measured oxides. That one was 1.6 to 1.8 times too high for five of nine films with much La or Zr, and only 0.4 to 0.6 of the four highest measured constants, those of Nb₂O₅, SrTa₂O₆, LaLuO₃ and a bismuth borate.", "electronic_dielectric_constant": 3.63, "static_dielectric_constant": 12.9, "mean_born_charges_e": {"Ga": 2.83, "Hf": 4.64, "Mg": 2.07, "O": -2.09, "Zn": 2.06}}, "notes_on_the_results": {"remarks": ["1 of the 6 melts showed Bragg peaks at first, and ended amorphous only when cooled again, faster."]}, "run_times": ["r²SCAN+rVV10 relaxation, perturbation theory with a field and Allen–Feldman sums in our DFT code, 6 runs (97 to 104 atoms): 581 to 818 s each on 16 vCPUs (AMD EPYC)."]}